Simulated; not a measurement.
{"formula": "CrFe4Rh5", "space_group": "P4/mmm", "property": "orbital make-up of the electronic states", "method": {"name": "r²SCAN, with Löwdin's projections of the states", "program": "our DFT code", "known_error": "In our tests on 61 crystals, our DFT code and VASP agreed within 0.05 eV on a centre and 1 point on a share nine times in ten, but another choice of orbitals often changes a share by 10 to 60% of itself, and typically moves a centre by 0.1 eV, or by 0.3 for an early metal's d and 0.7 for a metal's p."}, "notes": ["Our DFT code projects the states on free atoms' orbitals, made orthogonal by Löwdin's method, and our own script averages over energy, so counts and shares are approximate.", "A shell's centre is the mean energy of the middle 80% of its filled states, over all its element's atoms, and its marks are the means around their 10% and 90% points. Its count includes its share of the bonds, so a formally empty shell has one too.", "Energies are from the Fermi level, and states are counted down to −12 eV, or −17 for Cr 3d. A shell may have gaps between its marks, so its centre is a mean and needn't be a level. Weight in a distant band can pull a mark far out, and the centre too.", "Densities of states are of both spins, and are converged to about 5%, except beside narrow peaks and in dips. Those at the Fermi level are averaged over about 0.1 eV, so beside a steep edge they take in its tail.", "The rest of the states lies in shells that aren't named, such as most elements' outer s, or in no orbital, as between the atoms. Most metals' empty p shells aren't projected on, so their neighbours' counts and shares take in part of that weight.", "The remaining notes are on the crystal's structure and ground state.", "r²SCAN puts the magnetic metals Cr, Fe and Co too low in energy beside many of their compounds, so one that has been made can seem unstable, most of all where that element is among its competing phases.", "r²SCAN can give a metal moments that are too large, or that the real one lacks, and can choose the wrong order."], "caution": "The crystal's structure or ground state is in some doubt; see the notes after the results.", "values": {"filled_shells": {"Cr 3d": {"electrons_per_atom": 4.9, "centre_eV": -2.02, "lower_mark_eV": -4.6, "upper_mark_eV": -0.4}, "Fe 3d": {"electrons_per_atom": 6.4, "centre_eV": -4.13, "lower_mark_eV": -5.9, "upper_mark_eV": -1.7}, "Rh 4d": {"electrons_per_atom": 8.4, "centre_eV": -3.26, "lower_mark_eV": -5.5, "upper_mark_eV": -1.5}}, "states_at_the_fermi_level_per_eV_per_atom": 0.7, "mean_states_per_eV_per_atom_in_ranges_from_the_fermi_level": {"−1.5 to 0 eV": 0.63, "−0.3 to 0 eV": 0.48, "0 to 0.3 eV": 1.06, "0 to 1.5 eV": 1.25}, "shares_at_the_fermi_level_percent": {"Fe 3d": 57, "Rh 4d": 20, "Cr 3d": 13, "the rest": 9}, "states_at_the_fermi_level_per_eV_per_atom_of_its_element": {"Cr 3d": 0.92, "Fe 3d": 1.0, "Rh 4d": 0.28}}, "structure": {"cell": {"a": 2.991, "c": 15.102}, "sites": [["Cr", "1a", 0, 0, 0], ["Fe", "2g", 0, 0, 0.2008], ["Fe", "2g", 0, 0, 0.4005], ["Rh", "1d", 0.5, 0.5, 0.5], ["Rh", "2h", 0.5, 0.5, 0.1037], ["Rh", "2h", 0.5, 0.5, 0.3016]], "relaxed_in": "r²SCAN", "starting_structure": "a calculated one from the Alexandria database"}, "ground_state": {"method": "r²SCAN", "program": "our DFT code", "energy_above_hull_meV_per_atom": 28, "magnetic_order": "ferromagnetic"}, "notes_on_the_results": {"notes": ["Within 1.5 eV of the Fermi level the density of states, per eV and atom and averaged over about 0.1 eV, is highest (1.54) at +0.60 eV. Within 1.5 eV of the Fermi level it is lowest (0.37) at −0.30 eV.", "The remaining notes are on the crystal's structure and ground state.", "The ground state leaves out spin–orbit coupling, which is strong on Rh, and can change or remove the moments, and with them the order and any gap."]}, "run_times": {"this_property": ["Our DFT code, r²SCAN single point with density of states (10 atoms, 432 k-points, 2,420-point k-mesh for the density of states, spin-polarised): 45 s on 16 vCPUs (AMD EPYC)."]}}